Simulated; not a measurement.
{"formula": "Ca5V3O13", "space_group": "P6_3/m", "property": "electric field gradients and quadrupole couplings", "method": {"name": "r²SCAN", "program": "dft", "known_error": "In our tests on 74 crystals, none a known magnet or with a U, 83 quadrupole couplings lay typically 10% from the measured ones, but small ones can be far off, and in four salts with nearly degenerate d orbitals Fe's Mössbauer splittings were mostly 1.6 to 3 times too large."}, "notes": ["The gradients are for atoms at rest. Vzz is the tensor's principal value of largest size. A coupling is the size of eQVzz/h, for the isotope's tabulated quadrupole moment Q (Stone, IAEA, INDC(NDS)-0833, 2021). A site's number counts its element's sites in the structure's order.", "The gradients are those of the magnetic state, whose order, uneven filling of the orbitals or slight distortion can give a site a gradient or an asymmetry that the structure's symmetry forbids. Where it makes a site's atoms differ, the largest is given. An NQR line leaves out the hyperfine field of that order, which would split it.", "The remaining notes are on the crystal's structure and ground state.", "Where the moments lie on non-metals, the gap in r²SCAN can be far narrower than a hybrid functional's.", "r²SCAN can choose the wrong magnetic order, or give one to a crystal that really has none."], "caution": "Some of these results are doubtful; see the notes after them.", "structure": {"cell": {"a": 9.858, "c": 6.892}, "sites": [["Ca", "4f", "1/3", "2/3", 0.0026], ["Ca", "6h", 0.2527, 0.0123, 0.25], ["V", "6h", 0.4032, 0.3728, 0.25], ["O", "2a", 0, 0, 0.25], ["O", "6h", 0.1655, 0.6657, 0.25], ["O", "6h", 0.5312, 0.1365, 0.25], ["O", "12i", 0.0885, 0.3392, 0.5548]], "relaxed_in": "r²SCAN", "starting_structure": "a calculated one from the Alexandria database"}, "values": {"sites": {"Ca1": {"Vzz_1e21_V_per_m2": -3.42, "asymmetry": 0.0, "isotope": "43Ca", "quadrupole_coupling_size_MHz": 3.38, "highest_NQR_line_MHz": 0.723}, "Ca2": {"Vzz_1e21_V_per_m2": -2.58, "asymmetry": 0.92, "isotope": "43Ca", "quadrupole_coupling_size_MHz": 2.55, "highest_NQR_line_MHz": 0.496}, "V": {"Vzz_1e21_V_per_m2": -2.56, "asymmetry": 0.65, "Vzz_axis": "at right angles to c (towards a neighbouring O)", "isotope": "51V", "quadrupole_coupling_size_MHz": 3.22, "highest_NQR_line_MHz": 0.659}, "O1": {"Vzz_1e21_V_per_m2": 27.3, "asymmetry": 0.0, "isotope": "17O", "quadrupole_coupling_size_MHz": 16.9, "highest_NQR_line_MHz": 5.07}, "O2": {"Vzz_1e21_V_per_m2": 0.97, "asymmetry": 0.8, "isotope": "17O", "quadrupole_coupling_size_MHz": 0.603, "highest_NQR_line_MHz": 0.165}, "O3": {"Vzz_1e21_V_per_m2": 1.73, "asymmetry": 0.49, "isotope": "17O", "quadrupole_coupling_size_MHz": 1.07, "highest_NQR_line_MHz": 0.308}, "O4": {"Vzz_1e21_V_per_m2": -1.66, "asymmetry": 0.49, "isotope": "17O", "quadrupole_coupling_size_MHz": 1.03, "highest_NQR_line_MHz": 0.295}}}, "ground_state": {"method": "r²SCAN", "program": "dft", "energy_above_hull_meV_per_atom": 9, "magnetic_order": "antiferromagnetic"}, "notes_on_the_results": {"notes": ["By Löwdin's projections, V's d orbitals hold 3.31 electrons, and dxy + dx²−y² − (dxz + dyz)/2 − dz² is −0.03, with z along the axis of Vzz. These counts move charge from anions to cations, so they compare only between sites with like neighbours, and to about 0.03 electron. A positive imbalance makes Vzz more positive, but uneven p orbitals, which aren't counted, often outweigh it.", "Where the asymmetry is near 1, Vzz's sign and axis say little."]}, "run_times": {"this_property": ["r²SCAN single point with electric field gradients (42 atoms, 96 k-points, spin-polarised): 95 s on 16 vCPUs (AMD EPYC).", "r²SCAN single point (42 atoms, 96 k-points, spin-polarised): 1.9 min on 16 vCPUs (AMD EPYC).", "Together these used 56 vCPU-minutes."]}}